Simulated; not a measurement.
{"formula": "CuAsBrCl6", "space_group": "P1", "property": "orbital make-up of the electronic states", "method": {"name": "r²SCAN+U+rVV10 (U = 3 eV on Cu), with Löwdin's projections of the states", "program": "our DFT code", "known_error": "In our tests on eleven compounds of Cr to Ni, VASP's U, which acts on other orbitals than our DFT code's, gave the d states 1 to 9 points more of the valence edge, in one made the lowest empty state another band's, and moved the d states' centre up by up to 0.4 eV and the anion's p down by up to 0.6 in the five where those were compared, while another choice of orbitals often changes a share by 10 to 60% of itself."}, "notes": ["Our DFT code projects the states on free atoms' orbitals, made orthogonal by Löwdin's method, and our own script averages over energy, so counts and shares are approximate.", "A shell's centre is the mean energy of the middle 80% of its filled states, over all its element's atoms, and its marks are the means around their 10% and 90% points. Its count includes its share of the bonds, so a formally empty shell has one too.", "The U lowers the filled states of the shell that it acts on and raises the empty ones, so these figures depend on its size.", "The shares of the highest filled and the lowest empty state are means over any states that are degenerate with them. Those within 0.3 eV can differ, since a flatter band nearby can outweigh that state.", "The rest of the states lies in shells that aren't named, such as most elements' outer s, or in no orbital, as between the atoms. Most metals' empty p shells aren't projected on, so their neighbours' counts and shares take in part of that weight.", "These states are calculated without spin–orbit coupling, which would split Br 4p.", "The remaining notes are on the crystal's structure and ground state.", "In our tests on five chlorides and bromides, the gap in r²SCAN with a U was up to 1.5 eV too narrow.", "r²SCAN+U+rVV10 can choose the wrong magnetic order, or give one to a crystal that really has none."], "caution": "The crystal's structure or ground state is in some doubt; see the notes after the results.", "structure": {"cell": {"a": 6.799, "b": 6.889, "c": 7.23, "alpha": 105.12, "beta": 105.14, "gamma": 119.97}, "sites": [["Cu", "1a", 0, 0, 0], ["As", "1a", 0.6479, 0.4083, 0.0339], ["Br", "1a", 0.8524, 0.118, 0.4896], ["Cl", "1a", 0.0872, 0.8244, 0.2045], ["Cl", "1a", 0.2139, -0.0401, 0.8233], ["Cl", "1a", 0.4698, 0.5758, 0.9214], ["Cl", "1a", 0.62, 0.4643, 0.3324], ["Cl", "1a", 0.7118, -0.0209, 0.726], ["Cl", "1a", 0.9993, 0.2767, 0.2541]], "relaxed_in": "r²SCAN+U+rVV10 (U = 3 eV on Cu)", "starting_structure": "a calculated one from the Alexandria database"}, "values": {"filled_shells": {"Cu 3d": {"electrons_per_atom": 9.4, "centre_eV": -3.51, "lower_mark_eV": -4.9, "upper_mark_eV": -1.7}, "As 4s": {"electrons_per_atom": 1.9, "centre_eV": -9.36, "lower_mark_eV": -16.0, "upper_mark_eV": -0.9}, "As 4p": {"electrons_per_atom": 2.3, "centre_eV": null, "lower_mark_eV": null, "upper_mark_eV": -1.7}, "Br 4p": {"electrons_per_atom": 4.9, "centre_eV": -1.62, "lower_mark_eV": -5.3, "upper_mark_eV": -0.2}, "Cl 3p": {"electrons_per_atom": 5.3, "centre_eV": -2.27, "lower_mark_eV": -4.7, "upper_mark_eV": -0.7}}, "shares_within_0.3_eV_of_the_valence_band_top_percent": {"Cl 3p": 47, "Br 4p": 44, "As 4s": 3, "Cu 3d": 3, "As 4p": 1, "the rest": 1}, "shares_within_0.3_eV_of_the_conduction_band_bottom_percent": {"Cu 3d": 49, "Cl 3p": 43, "Br 4p": 3, "As 4p": 1, "As 4s": 1, "the rest": 3}, "shares_of_the_highest_filled_state_percent": {"Cl 3p": 54, "Br 4p": 35, "Cu 3d": 5, "As 4s": 4, "As 4p": 2, "the rest": 1}, "shares_of_the_lowest_empty_state_percent": {"Cu 3d": 50, "Cl 3p": 41, "Br 4p": 4, "As 4p": 2, "the rest": 3}}, "ground_state": {"method": "r²SCAN+U+rVV10", "program": "our DFT code", "energy_above_hull_meV_per_atom": 83, "magnetic_order": "antiferromagnetic"}, "notes_on_the_results": {"notes": ["Part of As 4p lies far down, among the s bands, which pull its lower mark down to −14.8 eV, and can pull its centre too, which comes out at −5.09 eV, so neither is given as a value.", "Energies are from the valence-band top, and states are counted down to −12 eV, or −17 for As 4s, As 4p, Br 4p and Cl 3p. A shell may have gaps between its marks, so its centre is a mean and needn't be a level. Weight in a distant band can pull a mark far out, and the centre too.", "The remaining notes are on the crystal's structure and ground state.", "The crystal's relaxation moved far from the starting structure.", "The electrons with a U may settle in several states, and this is the lowest that a search found in this cell."]}, "run_times": {"this_property": ["Our DFT code, r²SCAN+U+rVV10 single point with density of states (18 atoms, 36 k-points, 392-point k-mesh for the density of states, spin-polarised): 6.3 min on 16 vCPUs (Intel Xeon)."]}}